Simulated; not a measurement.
{"material": "amorphous Si₅₀N₂₉C₁₁H₁₀ at 2.714 g/cm³", "family": "covalent amorphous films", "design": {"base": "Si", "second": "H", "second_percent": 10, "third": "N", "third_percent": 29, "fourth": "C", "fourth_percent": 11, "packing": 102}, "nominal_atomic_percent": {"C": 11.0, "H": 10.0, "N": 29.0, "Si": 50.0}, "method": "One cell of this glass, which learned potentials quenched from the melt and DFT then relaxed. One cell's values scatter about the glass's. Springs hindered gas molecules from forming while it was hot, and where there is Si they also hinder any O from bonding to C or H. The density is an input. So fast a quench leaves far more dangling bonds than a real film has, and the composition may really crystallise or unmix. VASP then calculated the cells in r²SCAN+rVV10 at one k-point, without spin. A cell counts as relaxed if no force is over 0.15 eV/Å. A learned potential proposes how the ions follow a strain or a field, and directions in which it slides are pinned. That can leave one cell's modulus a fifth too high. The moduli are Voigt's averages, an upper bound. Neighbours are counted within 0.4 Å of the sum of their covalent radii but not across four-membered rings, and their means are over the atoms other than hydrogen. The mean bond length averages each kind of bond's median, and leaves out bonds to hydrogen. The formation energy is from the elements' crystals and molecules, whose runs had their own cutoff and k-meshes, with no correction. The electrons' responses are plain r²SCAN's. The spectrum is of independent electrons on a finer mesh, with the empty bands raised by HSE06's shift. The index is at 633 nm, from ε∞ in a finite field, with that spectrum's dispersion. A defect's absorption can pull a cell's index below √ε∞.", "check_against_measurements": {"summary": "Against measurements on deposited films, at their measured densities, this method's mean error, and its root-mean-square error in a change, were: Young's modulus 15% high and 31% (9 cases, and 4 with no value); index 31% high and 76% (10 cases, and 7 with no value); dielectric constant κ 4% low and 23% (13 cases, and 1 with no value). Over amorphous materials of all sorts, they were 1% high and 2% for 50 bond lengths, and 1% high and 13% for 53 coordination numbers. The index did no better than predicting no change. No formation energy or thermal conductivity was compared.", "properties": {"Young's modulus": {"bar": "missed, with an error in a change of 31%, against a bar of 22% and 143% for predicting no change", "least_change_taken_as_resolved": "37%"}, "dielectric constant κ": {"bar": "missed, with an error in a change of 23%, against a bar of 15% and 40% for predicting no change", "least_change_taken_as_resolved": "27%"}, "mean bond length": {"bar": "missed, with an error in a change of 2.7% among films, against a bar of 2% and 22% for predicting no change", "least_change_taken_as_resolved": "4%"}, "mean coordination number": {"bar": "missed, with an error in a change of 13% (15% among films), against a bar of 10% and 69% for predicting no change", "least_change_taken_as_resolved": "17%"}}, "failed": {"refractive index": "an error in a change of 76%, against a bar of 3.5% and 18% for predicting no change"}}, "atoms_in_the_cell": {"C": 12, "H": 10, "N": 32, "Si": 54}, "density_g_per_cm3": 2.714, "youngs_modulus_gpa": 216.216, "mean_coordination": 3.714, "mean_bond_length_angstrom": 1.912, "formation_energy_ev_per_atom": -0.472, "pressure_gpa": -1.962, "static_dielectric_constant": 10.817, "refractive_index": 2.743, "bulk_modulus_gpa": 132.116, "shear_modulus_gpa": 88.09, "electronic_dielectric_constant": 6.812, "hse06_gap_between_levels_at_gamma_ev": 1.166, "failures": [], "structure_from_the_learned_potential": {"cubic_cell_side_angstrom": 10.904, "positions_angstrom": {"C": [[8.283, 9.163, 7.646], [0.159, 4.049, 6.217], [7.328, 9.966, 2.439], [4.219, 1.219, 7.771], [2.429, 7.225, 10.713], [4.055, 7.108, 8.282], [9.989, 1.344, 7.202], [3.268, 1.877, 10.532], [1.087, 7.378, 4.144], [1.625, 10.273, 0.253], [0.068, 9.706, 5.958], [1.512, 4.338, 3.483]], "H": [[5.123, 1.641, 7.323], [6.26, 6.067, 9.665], [6.508, 1.421, 5.639], [5.056, 0.475, 3.572], [3.633, 0.97, 6.874], [6.607, 4.044, 1.981], [6.569, 7.801, 0.959], [4.576, 5.795, 0.789], [7.856, 5.259, 0.558], [0.62, 2.677, 10.365]], "N": [[7.173, 2.607, 8.437], [10.092, 6.932, 6.469], [2.17, 4.38, 0.687], [6.225, 2.241, 0.214], [9.977, 3.695, 8.878], [4.061, 2.919, 2.3], [5.35, 9.537, 7.053], [2.696, 5.427, 6.199], [9.788, 5.704, 4.037], [10.384, 10.16, 9.172], [4.265, 4.011, 8.351], [0.551, 1.651, 4.544], [2.927, 8.301, 6.007], [1.674, 5.189, 8.761], [3.752, 9.796, 9.507], [9.902, 10.895, 1.166], [1.495, 8.889, 8.459], [8.281, 4.696, 6.118], [4.571, 0.239, 1.192], [9.081, 8.297, 4.268], [1.101, 1.888, 1.785], [8.231, 2.086, 2.21], [8.909, 7.311, 1.692], [8.228, 4.4, 0.14], [10.66, 5.774, 10.64], [8.63, 1.249, 9.897], [1.735, 2.643, 8.192], [6.297, 10.817, 9.271], [0.976, 10.277, 3.112], [9.25, 0.114, 3.927], [8.527, 6.077, 8.622], [8.214, 9.341, 10.596]], "Si": [[2.236, 1.818, 5.31], [3.234, 5.409, 7.892], [6.963, 9.199, 6.278], [7.398, 3.18, 1.098], [9.325, 4.987, 9.815], [5.43, 10.289, 2.454], [6.46, 6.093, 3.807], [1.84, 4.136, 5.37], [2.646, 6.845, 5.126], [0.621, 3.943, 8.047], [5.826, 2.753, 5.452], [10.901, 10.841, 4.411], [7.143, 9.261, 9.214], [1.196, 8.357, 0.629], [9.287, 7.476, 7.911], [1.883, 9.571, 6.687], [4.481, 8.049, 6.74], [4.635, 1.976, 0.891], [7.787, 8.585, 1.194], [4.864, 10.543, 8.369], [7.41, 4.182, 4.641], [4.05, 8.397, 2.53], [1.242, 10.528, 9.284], [0.679, 0.206, 1.59], [9.298, 10.692, 10.469], [10.532, 8.051, 5.211], [8.648, 0.425, 2.32], [1.712, 8.692, 2.915], [5.948, 3.716, 7.693], [8.978, 2.309, 8.52], [9.759, 10.373, 7.386], [3.376, 2.537, 8.767], [5.552, 7.359, 9.499], [8.635, 6.885, 3.377], [1.757, 2.699, 0.37], [6.914, 1.456, 9.713], [1.235, 1.144, 7.461], [3.006, 4.414, 2.277], [8.085, 9.709, 4.207], [7.342, 5.508, 7.383], [9.037, 3.032, 3.499], [0.418, 5.869, 3.205], [4.157, 6.247, 3.407], [1.529, 5.579, 10.448], [4.197, 7.218, 0.524], [2.947, 8.214, 9.225], [0.464, 2.818, 3.097], [10.129, 2.44, 5.633], [4.146, 2.111, 3.904], [10.858, 8.369, 9.343], [10.465, 6.747, 1.177], [3.366, 10.865, 10.87], [9.824, 5.36, 5.77], [6.32, 7.031, 5.881]]}}, "structure_relaxed_by_dft": {"cubic_cell_side_angstrom": 10.904, "positions_angstrom": {"C": [[8.267, 9.16, 7.622], [0.163, 4.059, 6.217], [7.34, 9.942, 2.416], [4.223, 1.208, 7.765], [2.396, 7.226, 10.747], [4.051, 7.12, 8.296], [9.997, 1.325, 7.181], [3.297, 1.879, 10.538], [1.057, 7.382, 4.133], [1.63, 10.276, 0.244], [0.047, 9.697, 5.949], [1.452, 4.356, 3.474]], "H": [[5.134, 1.618, 7.309], [6.254, 6.104, 9.662], [6.527, 1.277, 5.661], [5.295, 0.191, 3.736], [3.657, 0.969, 6.845], [6.626, 4.077, 1.98], [6.537, 7.824, 0.91], [4.633, 5.83, 0.797], [7.766, 5.251, 0.47], [0.635, 2.612, 10.338]], "N": [[7.173, 2.599, 8.43], [10.09, 6.931, 6.451], [2.139, 4.382, 0.676], [6.241, 2.223, 0.217], [9.983, 3.676, 8.865], [4.113, 3.023, 2.237], [5.357, 9.53, 7.063], [2.658, 5.485, 6.21], [9.731, 5.679, 4.042], [10.383, 10.161, 9.151], [4.279, 4.004, 8.309], [0.57, 1.655, 4.54], [2.912, 8.377, 5.997], [1.685, 5.15, 8.765], [3.763, 9.797, 9.518], [9.913, 10.892, 1.149], [1.504, 8.878, 8.461], [8.288, 4.708, 6.144], [4.568, 0.256, 1.254], [9.04, 8.271, 4.264], [1.106, 1.891, 1.789], [8.241, 2.094, 2.202], [8.874, 7.273, 1.7], [8.2, 4.398, 0.099], [10.636, 5.752, 10.632], [8.641, 1.224, 9.869], [1.76, 2.608, 8.158], [6.306, 10.815, 9.265], [0.984, 10.275, 3.11], [9.266, 0.108, 3.914], [8.524, 6.082, 8.604], [8.224, 9.325, 10.582]], "Si": [[2.295, 1.86, 5.254], [3.223, 5.419, 7.888], [6.948, 9.189, 6.258], [7.397, 3.185, 1.092], [9.321, 4.973, 9.794], [5.442, 10.275, 2.5], [6.415, 6.003, 3.831], [1.869, 4.145, 5.35], [2.597, 6.889, 5.12], [0.639, 3.911, 8.034], [5.903, 2.638, 5.453], [0.022, 10.843, 4.406], [7.149, 9.264, 9.203], [1.122, 8.337, 0.672], [9.303, 7.487, 7.893], [1.79, 9.533, 6.743], [4.455, 8.066, 6.746], [4.641, 1.991, 0.916], [7.791, 8.564, 1.18], [4.867, 10.544, 8.378], [7.439, 4.125, 4.7], [4.074, 8.399, 2.585], [1.234, 10.555, 9.32], [0.695, 0.204, 1.581], [9.315, 10.675, 10.458], [10.511, 8.045, 5.183], [8.653, 0.419, 2.298], [1.74, 8.691, 2.885], [5.948, 3.684, 7.659], [8.99, 2.292, 8.501], [9.747, 10.377, 7.379], [3.389, 2.533, 8.771], [5.518, 7.388, 9.541], [8.572, 6.847, 3.384], [1.765, 2.694, 0.365], [6.928, 1.447, 9.718], [1.375, 1.081, 7.409], [2.98, 4.463, 2.281], [8.088, 9.714, 4.185], [7.336, 5.51, 7.379], [9.032, 3.002, 3.526], [0.364, 5.865, 3.201], [4.118, 6.205, 3.439], [1.511, 5.582, 10.444], [4.151, 7.237, 0.573], [2.938, 8.214, 9.268], [0.45, 2.818, 3.094], [10.178, 2.442, 5.648], [4.085, 2.967, 4.034], [10.86, 8.345, 9.345], [10.459, 6.727, 1.182], [3.381, 10.865, 0.001], [9.834, 5.351, 5.777], [6.282, 7.018, 5.874]]}}, "run_times": ["melt and quenches on learned NEPs in LAMMPS, and an anneal on PET-MAD-S 1.6, 6 runs (106 to 108 atoms): 3,116 to 5,536 s each on 4 vCPUs (AMD EPYC, Intel Xeon).", "r²SCAN+rVV10 relaxation in VASP, 6 runs (106 to 108 atoms): 480 to 809 s each on 16 vCPUs (AMD EPYC).", "r²SCAN response to a field in VASP, 4 runs (108 atoms): 1,426 to 2,338 s each on 16 vCPUs (AMD EPYC).", "r²SCAN+rVV10 force constants in VASP, 4 runs (108 atoms): 556 to 642 s each on 16 vCPUs (AMD EPYC, Intel Xeon).", "r²SCAN+rVV10 elastic constants in VASP, 6 runs (106 to 108 atoms): 681 to 1,517 s each on 16 vCPUs (AMD EPYC, Intel Xeon).", "HSE06 levels in VASP, 4 runs (108 atoms): 61 to 106 s each on 16 vCPUs (AMD EPYC, Intel Xeon).", "r²SCAN optical spectrum in VASP, 4 runs (108 atoms): 380 to 724 s each on 16 vCPUs (AMD EPYC)."]}